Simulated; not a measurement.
{"formula": "Ba3AgO", "space_group": "C2/m", "property": "electric field gradients and quadrupole couplings", "method": {"name": "r²SCAN+rVV10", "program": "dft", "known_error": "In our tests on 74 crystals, 83 quadrupole couplings of various elements lay typically 10% from the measured ones, and within 25% four times in five, though small ones can be far off."}, "notes": ["The gradients are for atoms at rest. Vzz is the tensor's principal value of largest size. A coupling is the size of eQVzz/h, for the isotope's tabulated quadrupole moment Q (Stone, IAEA, INDC(NDS)-0833, 2021). A site's number counts its element's sites in the structure's order."], "caution": "Some of these results are doubtful; see the notes after them.", "values": {"sites": {"Ba1": {"Vzz_1e21_V_per_m2": 17.1, "asymmetry": 0.87, "isotope": "137Ba", "quadrupole_coupling_size_MHz": 97.3, "highest_NQR_line_MHz": 54.5}, "Ba2": {"Vzz_1e21_V_per_m2": -16.9, "asymmetry": 0.09, "isotope": "137Ba", "quadrupole_coupling_size_MHz": 96.2, "highest_NQR_line_MHz": 48.2}, "Ag": {"Vzz_1e21_V_per_m2": 9.77, "asymmetry": 0.04}, "O": {"Vzz_1e21_V_per_m2": 2.33, "asymmetry": 0.19, "Vzz_axis": "at 69° to its shortest bond (to Ba)", "isotope": "17O", "quadrupole_coupling_size_MHz": 1.44, "highest_NQR_line_MHz": 0.429}}}, "structure": {"cell": {"a": 14.261, "b": 10.695, "c": 4.922, "beta": 90.84}, "sites": [["Ba", "4i", 0.1068, 0, 0.7944], ["Ba", "8j", 0.1168, 0.3072, 0.2219], ["Ag", "4i", 0.2813, 0, 0.2598], ["O", "4g", 0, 0.1635, 0]], "relaxed_in": "r²SCAN+rVV10", "starting_structure": "a calculated one from the Alexandria database"}, "ground_state": {"method": "r²SCAN+rVV10", "program": "dft", "energy_above_hull_meV_per_atom": 107, "magnetic_order": "none"}, "notes_on_the_results": {"notes": ["By Löwdin's projections, O's p orbital along the axis of Vzz holds 1.63 electrons, and the two across it 1.66 each on average. These counts move charge from anions to cations, so they compare only between sites with like neighbours, and to about 0.03 electron. In our tests an imbalance of under 0.2 electron followed the gradient poorly.", "At Ba1, Ba2 and Ag, a coarser mesh of k-points may change the gradient by up to a quarter, or by 0.04 × 10²¹ V/m² where it is small.", "Where the asymmetry is near 1, Vzz's sign and axis say little."]}, "run_times": {"this_property": ["r²SCAN+rVV10 single point with electric field gradients, 2 runs (10 atoms): 16 s (504 k-points) and 82 s (1,056 k-points) on 16 vCPUs.", "r²SCAN+rVV10 single point (10 atoms, 240 k-points): 29 s on 16 vCPUs (Intel Xeon).", "Together these used 34 vCPU-minutes."]}}